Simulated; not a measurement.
{"formula": "HfNbCu", "space_group": "P4/nmm", "property": "Bader charges", "method": {"name": "r²SCAN, with Bader's analysis of the density", "program": "our DFT code", "known_error": "In our tests on over 100 crystals, our DFT code's and VASP's mean charges of an element differed by 0.01 e in the median, and by about 0.3 e at most, in perchlorates, where our DFT code's match a calculation with all the electrons."}, "notes": ["A Bader charge is not an oxidation state: in a salt it's usually smaller, and in an alloy it also counts how the atoms share the space.", "Our own script averages the atoms' charges, and gives any maximum of the density on a bond between two like atoms of a non-metal or metalloid to those atoms.", "Electrons between the atoms, as in an electride, count as an atom's unless the density has a maximum there.", "The values leave out spin–orbit coupling."], "structure": {"origin_choice": 2, "cell": {"a": 3.325, "c": 9.297}, "sites": [["Hf", "2c", 0.25, 0.25, 0.2266], ["Nb", "2c", 0.25, 0.25, 0.5813], ["Cu", "2c", 0.25, 0.25, 0.9327]], "relaxed_in": "r²SCAN", "starting_structure": "a calculated one from the Alexandria database"}, "values": {"mean_charges_e": {"Hf": 1.04, "Nb": -0.29, "Cu": -0.75}, "mean_basin_volumes_Å3": {"Hf": 16.0, "Nb": 19.2, "Cu": 16.2}}, "ground_state": {"method": "r²SCAN", "program": "our DFT code", "energy_above_hull_meV_per_atom": 21, "magnetic_order": "none"}, "run_times": {"this_property": ["Our DFT code, r²SCAN single point with Bader charges (6 atoms, 864 k-points): 26 s on 4 vCPUs (AMD EPYC)."]}}